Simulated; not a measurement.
{"formula": "Fe8Al2Si", "space_group": "C2/m", "property": "magnetocrystalline anisotropy and orbital moments", "method": {"name": "r²SCAN with spin–orbit coupling, in the projected form, by second variation, summed by tetrahedra, without the spins' canting", "program": "dft", "known_error": "On 20 ferromagnetic metals in our tests, given their measured structures and orders, it had the measured easy direction for 16 and the anisotropy constant within a factor of two for 10, but another order can reverse its sign. r²SCAN has no unique form for spins that can tilt. On 60 random magnets with small cells, in the DFT code but with smearing, older PAW data and coarser k-meshes, the spin–orbit part in its multicollinear form, which we trust less, differed from the projected form's by a median of 21%, and had the other sign for 6."}, "notes": ["The anisotropy field is 2K/M, the magnetic hardness is √(K/μ₀M²), and the bound on the energy product is for a coercivity as large as that field.", "The anisotropy is for 0 K, and includes the dipolar energy. We haven't tested the orbital moments against measurements.", "An element's sites are numbered as they come in the structure.", "The remaining notes are on the crystal's structure and ground state.", "r²SCAN puts the magnetic metals Cr, Fe and Co too low in energy beside many of their compounds, so one that has been made can seem unstable, most of all where that element is among its competing phases.", "r²SCAN can give a metal moments that are too large, or that the real one lacks, and can choose the wrong order."], "values": {"anisotropy_constant_MJ_per_m3": 0.26, "anisotropy_energy_meV_per_magnetic_atom": 0.026, "easy_axis": "[0.42 0 1]", "hard_axis": "[−0.93 0 1]", "direction_is_clear_of_the_k_point_error": true, "anisotropy_field_T": 0.37, "magnetic_hardness_parameter": 0.33, "bound_on_the_energy_product_kJ_per_m3": 402, "spin_magnetisation_T": 1.73, "orbital_moments_μB": {"spins along [0.42 0 1]": {"Fe1": 0.068, "Fe2": 0.055, "Fe3": 0.065, "Fe4": 0.052, "Si": -0.003}, "spins along b": {"Fe1": 0.062, "Fe2": 0.055, "Fe3": 0.058, "Fe4": 0.049, "Si": -0.003}}}, "structure": {"cell": {"a": 11.955, "b": 4.052, "c": 6.144, "beta": 117.67}, "sites": [["Fe", "4i", 0.0858, 0, 0.4488], ["Fe", "4i", 0.1803, 0, 0.8983], ["Fe", "4i", 0.3632, 0, 0.8289], ["Fe", "4i", 0.4638, 0, 0.2704], ["Al", "4i", 0.2807, 0, 0.3632], ["Si", "2a", 0, 0, 0]], "relaxed_in": "r²SCAN", "starting_structure": "a calculated one from the Alexandria database"}, "ground_state": {"method": "r²SCAN", "program": "dft", "energy_above_hull_meV_per_atom": 41, "magnetic_order": "ferromagnetic"}, "notes_on_the_results": {"notes": ["Spin–orbit coupling is added to the collinear state by second variation. In r²SCAN the spin moments within atomic spheres are Fe1 2.52, Fe2 2.68, Fe3 2.51, Fe4 2.66, Al −0.11, Si −0.10 μB.", "The easiest direction is [0.42 0 1]. Spins along b cost 0.0262 meV per magnetic atom more, and along [−0.93 0 1], the hardest, 0.0768. The barrier between the first two is K = 0.255 MJ/m³, to within about 0.026 from the k-points and how they are summed.", "In meV per magnetic atom, the energy along b less that along [0.42 0 1] is made of +0.0252 from spin–orbit coupling in second variation with smearing, −0.0010 from removing the smearing and +0.0021 from the dipolar fields between the atoms (without a sample's shape). Half the change in each element's spin–orbit energy is Fe +0.0250, Al +0.0002, Si −0.0007. That splits what two elements cause together equally between them, and would add up to the first part if second order were exact.", "Orbital moments are means over a site's atoms, projected on orthogonalised (Löwdin) atomic orbitals, in second variation, and positive where parallel to the atom's spin.", "The dipolar part is summed over the spin density of the run without spin–orbit coupling. It leaves out each atom's field on itself, taking an atom to be all the points that lie nearest to it. With touching spheres as the atoms, it would be +0.0022 meV per magnetic atom, in place of +0.0021.", "In its projected form, r²SCAN sees the spin density only along the direction that is being tested, so a tilt of the spins away from that direction has no exchange field. Symmetry lets the spins cant when they lie along some of these directions. The projected form leaves out the energy of that canting, which can exceed the whole anisotropy, and reverse its sign.", "The finest k-mesh has 2,592 points. The directions' energies are summed on it by tetrahedra, which have no smearing but converge more slowly with the k-mesh. The density, the spin and orbital moments and the elements' shares have a Gaussian smearing of 0.1 eV. The PAW data and the cutoff, of 561 eV, are the defaults of the DFT code."]}, "run_times": {"this_property": ["r²SCAN single point (11 atoms, 324 k-points, spin-polarised): 15 s on 8 vCPUs (Intel Xeon).", "NumPy and SciPy, dipolar sum over the spin density: 3 s on 8 vCPUs (Intel Xeon).", "r²SCAN single point with force-theorem magnetic anisotropy, continued from the converged state (11 atoms, 324 k-points, 2,592-point k-mesh for the non-self-consistent bands, spin-polarised): 2.9 min on 8 vCPUs (Intel Xeon).", "Together these used 26 vCPU-minutes."]}}